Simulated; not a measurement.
{"formula": "BiIrO4", "space_group": "C2/c", "property": "Bader charges", "method": {"name": "r²SCAN, with Bader's analysis of the density", "program": "our DFT code", "known_error": "In our tests on over 100 crystals, our DFT code's and VASP's mean charges of an element differed by 0.01 e in the median, and by about 0.3 e at most, in perchlorates, where our DFT code's match a calculation with all the electrons."}, "notes": ["Sites are numbered by element in the order of the structure's list, and are given only where an element's atoms differ by 0.05 e or more.", "A Bader charge is not an oxidation state: in a salt it's usually smaller, and in an alloy it also counts how the atoms share the space.", "Our own script averages the atoms' charges, and gives any maximum of the density on a bond between two like atoms of a non-metal or metalloid to those atoms.", "Electrons between the atoms, as in an electride, count as an atom's unless the density has a maximum there.", "The values leave out spin–orbit coupling.", "The remaining notes are on the crystal's structure and ground state.", "Without a U, r²SCAN can turn an insulating oxide or halide with moments into a metal.", "The magnetic orders were compared without spin–orbit coupling, which is strong on Ir, and can change which is lowest.", "r²SCAN can give a metal moments that are too large, or that the real one lacks, and can choose the wrong order."], "values": {"mean_charges_e": {"Bi": 1.99, "Ir": 2.08, "O": -1.02}, "charges_of_unlike_sites_e": {"O1": -1.08, "O2": -0.96}, "mean_basin_volumes_Å3": {"Bi": 17.5, "Ir": 11.3, "O": 11.3}}, "structure": {"cell": {"a": 11.894, "b": 4.845, "c": 5.355, "beta": 106.62}, "sites": [["Bi", "4e", 0, 0.2502, 0.25], ["Ir", "4c", 0.25, 0.25, 0], ["O", "8f", 0.0962, 0.4065, 0.9656], ["O", "8f", 0.1874, 0.05, 0.6735]], "relaxed_in": "r²SCAN", "starting_structure": "a calculated one from the Open Quantum Materials Database"}, "ground_state": {"method": "r²SCAN", "program": "our DFT code", "energy_above_hull_meV_per_atom": 7, "magnetic_order": "antiferromagnetic"}, "notes_on_the_results": {"notes": ["The remaining notes are on the crystal's structure and ground state.", "Spin–orbit coupling takes the ground state's density of states at the Fermi level from 0.28 to 0.41 per eV per atom."]}, "run_times": {"this_property": ["Our DFT code, r²SCAN single point with Bader charges (24 atoms, 320 k-points, spin-polarised): 92 s on 16 vCPUs (AMD EPYC)."]}}